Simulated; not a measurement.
{"material": "amorphous SiO₂/largely crystalline HfO₂ with an oxide layer of 75% Ba and 25% W", "family": "dipole layers between amorphous silica and largely crystalline hafnia", "design": {"dopant": "W", "codopant": "Ba", "share": 75}, "added_cations_1e14_per_cm2": {"Ba": 5.44, "W": 1.81}, "method": "Learned potentials made this structure. NEP89 quenched the two films, and PET-MAD relaxed them, and then, with every mass set to 25 u, melted the middle of the stack at 5000 K, held it at 3200 K for 4.5 ps, cooled it to 1400 K in 9 ps and then to 100 K, and relaxed it. r²SCAN at 500 eV (PAW, Γ point, dipole correction) then relaxed it for up to 12 steps, towards 0.12 eV/Å. Atoms tagged 0 stayed where the potentials put them, and those tagged 2 moved as one body. The undoped stacks' and crystalline oxides' values were calculated beforehand in the DFT code, with the same PAW files. A threshold shift is the vacuum step of a blank, which is the same stack with a layer of HfO₂, less this stack's.", "check_against_measurements": "This method missed its check: for six elements, differences between mean shifts were 0.32 V off, where 0.25 was allowed and predicting no change gives 0.44. That supports a large change's direction, and not its size. The other quantities are unchecked. No measured shift was compared for Ba. No measured shift was compared for W.", "limits": "There is no silicon channel, gate metal or fixed charge, and the layer was put at the interface by hand. The potentials have no explicit long-range electrostatics. PET-MAD's energies favour large dipoles more than r²SCAN's do, so it probably exaggerates differences between layers. The slab's free faces can set its gap. The melt's height is fixed by an assumed volume for each oxide, which the added thickness mostly repeats.", "note": "This is one small glass. Its step scatters from glass to glass by 0.6 to 1.2 V, depending on the layer, so only the mean of many is a prediction. A state's shares are as the DFT code divides it among the atoms, and another division would give other shares.", "zero_of_the_shifts": "The blank only adds HfO₂ to HfO₂, which should shift nothing, yet its vacuum step lies 0.26 ± 0.05 V from that of the stack with no layer, for an unknown cause. So the zero of these shifts is unsure by about that much, and those from the blank were mostly more negative than the measured ones.", "threshold_shift_of_all_cells_V": {"mean": -1.109, "standard_error": 0.077, "cells": 126, "mean_from_the_stack_with_no_layer": -0.844}, "r2SCAN": {"vacuum_step_hafnia_less_silica_eV": -0.673, "slab_gap_eV": 3.691, "highest_filled_state_shares": {"Si": 0.0, "O": 0.95, "Hf": 0.05, "Ba": 0.0, "W": 0.0}, "lowest_empty_state_shares": {"Si": 0.0, "O": 0.43, "Hf": 0.04, "Ba": 0.03, "W": 0.5}, "threshold_shift_V": -0.854, "largest_force_left_eV_per_angstrom": 0.1, "dopants": {"Ba": {"effective_coordination_number": 5.93, "oxygen_bond_angstrom": 2.711, "share_of_its_oxygens_on_Si": 0.5, "share_of_its_oxygens_on_Hf": 0.31}, "W": {"effective_coordination_number": 3.96, "oxygen_bond_angstrom": 1.8, "share_of_its_oxygens_on_Si": 0.22, "share_of_its_oxygens_on_Hf": 0.11}}, "Si_O_Si_bridges": 43, "oxygens_on_one_Si": 10, "O_O_bonds": 0}, "structure_from_the_learned_potentials": {"cell_angstrom": [10.5, 10.5, 30.0], "elements": "Si Si O O Si O Si O Si Si O O O O O O Si O O Si O O Si O O O O O Si O O O O Si O O Si Si O O Si O Si Si O O Si Si O O O O O O Si O O O O O O O Si O O Si O Si Si O O Si O O O Hf Hf O Hf Hf O Hf Hf O O O O O O Hf O O O O O O O O O Hf Hf O O O Hf Hf O O O Hf O O O O Hf O Hf O O Hf Hf O Hf Hf Hf Hf O O O O O Hf O Hf O O O O O Hf O O O Hf O O O Ba Ba Ba O O O O W O O O Ba Ba Ba O O W", "tags": "10101111000111100010000110110000000110011110001110101001110001100001000111221222111212212211122122212112111212222121112212112121112222112121112211111111111111111111", "positions_angstrom": [[0.314, 4.272, 11.737], [3.743, 7.962, 6.195], [10.119, 9.854, 12.305], [6.683, 7.696, 8.09], [9.95, 6.237, 13.509], [1.221, 7.612, 9.634], [6.138, 8.44, 11.251], [2.719, 5.613, 9.189], [7.82, 4.75, 7.248], [2.595, 2.684, 7.524], [5.491, 1.182, 6.361], [2.031, 10.119, 16.133], [9.136, 7.663, 13.369], [4.454, 0.947, 10.736], [6.066, 9.56, 10.094], [7.615, 5.301, 8.766], [2.109, 6.927, 8.504], [10.08, 1.79, 8.361], [6.399, 6.937, 10.512], [6.416, 6.373, 8.974], [4.412, 10.348, 8.323], [3.906, 3.559, 7.843], [4.159, 0.345, 6.787], [0.384, 1.579, 10.951], [7.445, 9.025, 12.125], [9.396, 4.462, 7.084], [3.059, 2.393, 12.248], [4.182, 0.229, 13.36], [6.806, 7.455, 6.478], [1.114, 6.364, 7.372], [6.284, 1.548, 8.858], [2.072, 2.208, 8.96], [2.573, 7.153, 5.343], [4.028, 4.717, 8.964], [5.128, 5.672, 8.311], [0.097, 3.82, 10.156], [10.318, 8.404, 9.502], [6.64, 1.864, 7.292], [7.368, 5.939, 6.222], [1.913, 4.602, 11.853], [9.591, 4.242, 17.689], [10.052, 5.694, 11.951], [0.654, 0.042, 11.239], [9.496, 8.738, 6.55], [3.752, 9.564, 5.895], [1.523, 3.654, 6.851], [3.532, 0.857, 12.072], [0.526, 2.371, 9.544], [4.272, 4.165, 10.508], [0.493, 5.216, 5.155], [7.637, 3.274, 12.651], [6.892, 3.44, 7.015], [10.374, 3.396, 13.062], [9.544, 8.254, 8.111], [1.056, 6.641, 5.78], [9.297, 7.977, 10.668], [0.33, 9.904, 9.786], [2.179, 10.384, 11.772], [3.296, 7.754, 7.759], [2.926, 1.389, 6.634], [8.011, 1.134, 6.895], [4.621, 1.142, 16.262], [3.406, 3.958, 11.932], [10.473, 7.84, 5.598], [5.292, 7.533, 5.862], [9.605, 1.288, 6.867], [10.063, 10.273, 6.485], [5.335, 0.381, 9.529], [0.107, 3.94, 6.147], [7.954, 8.522, 6.008], [10.096, 2.412, 5.758], [9.021, 8.655, 12.108], [2.808, 5.438, 17.231], [5.903, 0.697, 19.33], [1.974, 4.044, 23.028], [8.693, 0.543, 24.41], [7.269, 2.212, 19.675], [4.692, 7.549, 22.835], [3.446, 0.545, 24.42], [6.107, 2.295, 23.309], [5.855, 7.585, 19.345], [1.841, 9.248, 19.565], [1.993, 5.957, 18.885], [9.944, 4.047, 22.824], [8.513, 5.409, 17.591], [9.943, 0.546, 22.828], [4.742, 2.298, 24.786], [5.855, 9.294, 21.148], [4.692, 0.549, 22.832], [0.86, 5.795, 23.31], [0.699, 7.576, 19.167], [4.54, 8.202, 15.502], [8.666, 9.306, 20.913], [9.941, 7.546, 22.825], [1.973, 7.547, 23.03], [3.408, 5.623, 20.291], [9.991, 2.298, 24.784], [7.551, 9.296, 24.834], [7.55, 5.791, 24.839], [4.491, 7.547, 20.751], [6.107, 9.295, 23.312], [8.596, 2.279, 21.097], [7.091, 3.662, 15.189], [2.3, 2.296, 24.845], [7.122, 9.366, 19.447], [9.84, 0.528, 20.69], [8.392, 0.542, 19.064], [2.301, 9.296, 24.844], [3.332, 9.36, 20.93], [3.445, 7.545, 24.421], [7.222, 0.545, 23.018], [4.692, 4.053, 22.834], [1.972, 0.545, 23.031], [0.649, 9.257, 21.207], [0.86, 2.295, 23.313], [5.902, 2.32, 21.256], [7.213, 5.98, 18.998], [5.801, 5.846, 21.199], [9.992, 9.292, 24.784], [8.696, 7.542, 24.411], [10.005, 3.968, 20.695], [7.549, 2.293, 24.833], [4.435, 0.679, 20.682], [9.697, 7.446, 20.636], [0.859, 9.294, 23.313], [4.959, 7.804, 17.347], [7.223, 4.045, 23.019], [8.951, 3.142, 18.753], [8.725, 1.531, 14.628], [0.6, 2.299, 21.161], [7.219, 7.543, 23.026], [3.445, 4.045, 24.421], [9.991, 5.793, 24.781], [8.695, 4.043, 24.409], [0.606, 5.736, 21.157], [6.385, 9.192, 17.452], [4.742, 5.796, 24.796], [6.144, 3.962, 19.197], [2.299, 5.796, 24.841], [4.692, 4.045, 20.744], [8.346, 7.698, 19.082], [0.594, 0.216, 19.078], [4.744, 9.298, 24.79], [6.105, 5.793, 23.317], [8.614, 5.567, 20.501], [3.564, 2.45, 20.327], [5.047, 8.103, 12.339], [1.723, 4.245, 15.01], [6.18, 10.08, 14.694], [5.011, 3.907, 16.716], [8.904, 5.255, 14.268], [5.934, 6.112, 17.293], [0.87, 6.462, 14.187], [2.186, 2.289, 16.981], [3.061, 0.764, 17.004], [4.133, 4.592, 13.211], [10.002, 3.53, 16.305], [3.292, 7.8, 18.792], [6.373, 5.66, 13.083], [9.928, 0.962, 16.911], [2.791, 8.344, 13.732], [0.378, 4.636, 18.701], [3.32, 0.126, 18.699], [8.512, 3.262, 14.155]]}, "structure_after_r2SCAN": {"cell_angstrom": [10.5, 10.5, 30.0], "elements": "Si Si O O Si O Si O Si Si O O O O O O Si O O Si O O Si O O O O O Si O O O O Si O O Si Si O O Si O Si Si O O Si Si O O O O O O Si O O O O O O O Si O O Si O Si Si O O Si O O O Hf Hf O Hf Hf O Hf Hf O O O O O O Hf O O O O O O O O O Hf Hf O O O Hf Hf O O O Hf O O O O Hf O Hf O O Hf Hf O Hf Hf Hf Hf O O O O O Hf O Hf O O O O O Hf O O O Hf O O O Ba Ba Ba O O O O W O O O Ba Ba Ba O O W", "tags": "10101111000111100010000110110000000110011110001110101001110001100001000111221222111212212211122122212112111212222121112212112121112222112121112211111111111111111111", "positions_angstrom": [[0.484, 4.395, 11.623], [3.743, 7.962, 6.195], [10.107, 9.89, 12.253], [6.683, 7.696, 8.09], [10.054, 6.246, 13.468], [1.238, 7.64, 9.626], [6.176, 8.447, 11.143], [2.722, 5.616, 9.193], [7.82, 4.75, 7.248], [2.595, 2.684, 7.524], [5.491, 1.182, 6.361], [2.285, 9.847, 15.782], [9.275, 7.706, 13.366], [4.51, 0.863, 10.76], [6.243, 9.595, 10.006], [7.615, 5.301, 8.766], [2.109, 6.927, 8.504], [10.08, 1.79, 8.361], [6.422, 6.93, 10.5], [6.416, 6.373, 8.974], [4.412, 10.348, 8.323], [3.906, 3.559, 7.843], [4.159, 0.345, 6.787], [0.326, 1.621, 10.916], [7.462, 8.919, 12.127], [9.396, 4.462, 7.084], [3.098, 2.412, 12.182], [4.088, 0.243, 13.384], [6.806, 7.455, 6.478], [1.114, 6.364, 7.372], [6.284, 1.548, 8.858], [2.072, 2.208, 8.96], [2.573, 7.153, 5.343], [4.028, 4.717, 8.964], [5.128, 5.672, 8.311], [0.223, 3.905, 10.068], [10.33, 8.421, 9.487], [6.64, 1.864, 7.292], [7.368, 5.939, 6.222], [2.09, 4.677, 11.796], [9.852, 3.998, 17.172], [10.285, 5.834, 11.879], [0.63, 0.089, 11.186], [9.496, 8.738, 6.55], [3.752, 9.564, 5.895], [1.523, 3.654, 6.851], [3.522, 0.852, 12.049], [0.532, 2.407, 9.522], [4.357, 4.135, 10.454], [0.493, 5.216, 5.155], [7.802, 3.335, 12.347], [6.892, 3.44, 7.015], [10.517, 3.469, 12.884], [9.544, 8.254, 8.111], [1.056, 6.641, 5.78], [9.311, 7.983, 10.642], [0.32, 9.931, 9.741], [2.155, 10.432, 11.701], [3.296, 7.754, 7.759], [2.926, 1.389, 6.634], [8.011, 1.134, 6.895], [4.812, 0.966, 15.974], [3.556, 3.955, 11.886], [10.473, 7.84, 5.598], [5.292, 7.533, 5.862], [9.605, 1.288, 6.867], [10.063, 10.273, 6.485], [5.373, 0.362, 9.516], [0.107, 3.94, 6.147], [7.954, 8.522, 6.008], [10.096, 2.412, 5.758], [9.06, 8.646, 12.084], [3.131, 5.219, 16.834], [6.235, 0.43, 18.776], [2.358, 3.769, 22.461], [9.078, 0.268, 23.843], [7.605, 1.937, 19.119], [5.076, 7.273, 22.268], [3.831, 0.27, 23.852], [6.492, 2.019, 22.742], [6.156, 7.331, 18.798], [2.165, 8.985, 19.046], [2.274, 5.709, 18.475], [10.329, 3.772, 22.257], [8.789, 5.166, 17.119], [10.328, 0.271, 22.261], [5.127, 2.023, 24.219], [6.212, 9.037, 20.589], [5.077, 0.274, 22.265], [1.245, 5.52, 22.743], [0.992, 7.33, 18.636], [4.881, 7.776, 14.96], [9.009, 9.053, 20.343], [10.326, 7.271, 22.258], [2.357, 7.272, 22.462], [3.773, 5.375, 19.813], [10.375, 2.022, 24.217], [7.935, 9.021, 24.266], [7.935, 5.516, 24.272], [4.812, 7.292, 20.219], [6.492, 9.02, 22.745], [8.937, 1.992, 20.544], [7.251, 3.518, 14.934], [2.685, 2.02, 24.278], [7.448, 9.105, 18.888], [10.185, 0.271, 20.114], [8.725, 0.276, 18.487], [2.686, 9.02, 24.277], [3.674, 9.075, 20.424], [3.83, 7.27, 23.854], [7.607, 0.27, 22.451], [5.077, 3.777, 22.267], [2.357, 0.27, 22.464], [0.989, 9.012, 20.656], [1.244, 2.019, 22.746], [6.256, 2.047, 20.699], [7.486, 5.703, 18.525], [6.206, 5.571, 20.609], [10.376, 9.016, 24.217], [9.081, 7.266, 23.844], [10.347, 3.682, 20.129], [7.934, 2.017, 24.266], [4.788, 0.41, 20.146], [10.007, 7.182, 20.083], [1.244, 9.019, 22.746], [5.233, 7.517, 16.849], [7.607, 3.77, 22.452], [9.284, 2.873, 18.233], [8.809, 1.421, 14.174], [0.955, 2.027, 20.577], [7.604, 7.268, 22.459], [3.83, 3.77, 23.853], [10.376, 5.517, 24.214], [9.08, 3.767, 23.842], [1.007, 5.441, 20.552], [6.638, 8.937, 16.9], [5.127, 5.521, 24.229], [6.482, 3.688, 18.652], [2.684, 5.52, 24.273], [5.046, 3.776, 20.202], [8.636, 7.416, 18.568], [0.932, -0.05, 18.491], [5.129, 9.022, 24.223], [6.49, 5.518, 22.75], [8.974, 5.302, 19.978], [3.929, 2.197, 19.75], [4.966, 8.28, 12.118], [1.937, 4.148, 14.741], [6.315, 10.046, 14.376], [5.158, 3.631, 16.304], [8.944, 5.251, 14.074], [6.235, 5.858, 16.746], [0.942, 6.419, 14.219], [2.337, 2.082, 16.591], [3.235, 0.573, 16.645], [4.307, 4.538, 13.171], [10.171, 3.296, 15.761], [3.58, 7.534, 18.302], [6.416, 5.921, 13.527], [10.193, 0.699, 16.297], [2.833, 8.238, 13.518], [0.681, 4.385, 18.118], [3.629, -0.097, 18.294], [8.656, 3.2, 13.841]]}, "run_times": ["melt and quench of 2 cells with the learned potential PET-MAD, 64 runs (164 atoms): 1,806 to 5,911 s each on 4 vCPUs (AMD EPYC, Intel Xeon).", "r²SCAN relaxation, 127 runs (164 atoms): 127 to 850 s each on 16 vCPUs (AMD EPYC, Intel Xeon).", "HSE06 single point, 4 runs (164 atoms): 457 to 719 s each on 16 vCPUs (AMD EPYC)."]}